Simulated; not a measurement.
{"series": "Guests put into the same voids of amorphous TaC, in which only the guest changes", "guest": "Al", "host": "amorphous TaC", "what": "One extra Al atom, put in turn into each cell's roomiest void and the roomiest that lies 4.5 Å or more from that, and the lowest way that was found out of the place in which it comes to rest. That can be the site of a host atom, which it has pushed away. These are single hops, often uphill or with neighbours moving too, and not a path across the film.", "method": "Plane-wave PAW DFT in our DFT code, in neutral cells at the host's own lattice, with a Gaussian smearing of 0.1 eV and no vibrational terms. r²SCAN relaxed the atoms to about 0.025 eV/Å, and ran climbing-image elastic bands to 0.06, at the one k-point (¼, ¼, ¼) and without the program's default test that a top has only one unstable direction. Its energies are single points with a search for lower electronic states, on a shifted 2×2×2 mesh, with a smooth cutoff centred on 510 eV, and are extrapolated to no smearing. PBEsol and RPBE have the same structures, scaled to the host's volume in that functional, with no relaxation or search of their own, so a very low barrier can come out negative. They start from r²SCAN's state, or for a foreign guest from V to Ni afresh, with a moment on it.", "search": "The learned potential PET-MAD-S 1.6 let the guest fall, up to six times, to any lower state that it found within 2 Å or behind a barrier under 0.3 eV. It then pulled it in up to 16 directions until it rested in a well 2 Å or more away, and relaxed up to six of those paths. r²SCAN ran up to four of the lowest. From r²SCAN's start, another learned potential then made bands to up to 32 points around the guest, and r²SCAN ran up to three of the lowest. Where r²SCAN met a lower start, both searches proposed again from there, for up to six rounds in all. r²SCAN's lowest band from the last start that moves the guest 1.8 Å or more is given, with any that ends in a well preferred.", "definitions": "The solution energy is the cell's with the guest, less the host's and that of an atom of the guest's element. Where the host relaxed to a lower state once the guest was taken out, that state is the reference (host_settled_by_eV). The barrier is the path's top over its start, and the top over the element is the sum of those two. Any settling of the glass along the path counts in its top and end. An element's reference is its crystal, relaxed in each functional: face-centred cubic Al. A rate is (kT/h) exp(−barrier/kT), with that prefactor assumed, for a guest that is already at the start. It ignores the hop back, and so is no rate of diffusion. Neighbours lie within 0.45 Å of the sum of the two covalent radii. Charges and volumes are Bader's, and are null where the program warned of unstable basins at or beside the guest, and for Be, whose charges proved erratic. Moments are Hirshfeld's, and in a host that is otherwise no magnet a small one on the cell alone may be an artefact. atoms_near lists those within 3.6 Å of the guest, by their x, y and z from it in Å. band is at the one k-point, and gives each image's distance of the guest from its start in Å, and its energy in eV. Of the other bands, an unfinished one was usually stopped as too high, so its top is no saddle, and one to no well ends under 0.05 eV below its top. band's_warnings are the program's own codes. estimated_change_at_a_relaxed_volume_eV comes from the pressures and the bulk modulus, and isn't included in any value.", "lab_check": "This missed its check. It rests on three loose measurements of Cu's activation energy, with a mark of 25% on average. The last probably includes the energy of solution, and our mean top over the element is 58% under it. We found no value that we could use for amorphous Ta–N, Ta–Si–N, Ti–Si–N, W–N or a carbide. In 32 scored cases in metallic glasses the same barrier was on average 53% off, and too low in all. So these single hops' barriers and rates shouldn't be taken for those of long-range diffusion. No solution energy was checked.", "known_errors": "Sites differ, so in nitrides and carbides a case's mean solution energy has a standard error of about 0.24 eV (34% of its typical size), and its mean barrier one of 0.23 eV (18%). In other hosts those are 0.16 eV (26%) and 0.18 eV (16%). A missed path leaves a barrier too high, and a missed site leaves a solution energy too high and usually its barrier too low. A settling of the glass that no run exposed counts as binding, and leaves a solution energy too low. The later rounds of the search lowered the first round's top by over 0.1 eV in 161 of 791 voids. In 5% of hops the motion across the top is chiefly the host's, so the barrier of the guest's own step may differ. In 15 cases, a search twice as hard from another seed moved 90 solution energies by a mean of 0.24 eV (31% of their mean size): 22 down and 14 up by over 0.1 eV, and at worst by 2.0. It moved 88 barriers by a mean of 0.29 eV (22% of their mean size): 22 down and 24 up by over 0.1 eV, and at worst by 2.5. It moved those 15 cases' mean barriers by a mean of 0.16 eV (12% of their mean size). Going from the one k-point to the mesh moved 1309 barriers of voids and vacancies by a mean of 0.05 eV (5% of their mean size), and a 3×3×3 mesh then moved 16 voids' barriers by a mean of 0.02 eV (1% of their mean size). VASP's r²SCAN, on the same structures, differed from 23 barriers by a mean of 0.005 eV (0.5% of their mean size). The test of a top's order left 13 voids' barriers unchanged, 12 of them in metallic glasses. Three more, in trial cells of nitrides, gave no comparison, as the repeat found a lower start. No larger cell was tried.", "the_host": {"cells": "3 periodic cells with no surface, chosen from four or five for a low energy and no strong Bragg peak, though so small a cell can be partly ordered or demixed. Learned potentials quenched them from the melt (NEP89, under 1 GPa, at about 800 K/ps; PET-MAD-S 1.6 at about 400 K/ps). The learned PET-MAD-S 1.6 annealed each briefly and kept whichever of 440 or more local disturbances, swaps of unlike atoms among them, lowered it, and r²SCAN relaxed it to about zero stress. Such a glass can still settle further, and a deposited film can be more porous, less pure or crystalline.", "atoms_in_a_cell": {"C": 56, "Ta": 56}, "in_r²SCAN_without_spin": {"density_g_cm3": 13.17, "one_cell's_rough_bulk_modulus_GPa": 240, "states_at_the_Fermi_level_per_eV_and_atom": 0.29, "mean_Bader_charges_e": {"C": -1.66, "Ta": 1.66}}}, "over_the_voids": {"solution_energy_eV": {"count": 6, "mean": {"r²SCAN": -0.37, "PBEsol": -0.75, "RPBE": -0.33}, "r²SCAN's_range": [-0.72, 0.26], "r²SCAN's_standard_error": 0.15, "methods'_agreement_beyond_0.05_eV": {"on_each_member's_sign": {"agree": 5, "disagree": 1}, "on_each_pair's_order": {"agree": 12, "disagree": 1, "too_close_to_tell": 2}}}, "barrier_eV": {"count": 6, "mean": {"r²SCAN": 1.78, "PBEsol": 1.79, "RPBE": 1.68}, "r²SCAN's_range": [1.11, 2.28], "r²SCAN's_standard_error": 0.19, "methods'_agreement_beyond_0.05_eV": {"on_each_member's_sign": {"agree": 6, "disagree": 0}, "on_each_pair's_order": {"agree": 13, "disagree": 1, "too_close_to_tell": 1}}}, "top_over_the_element_eV": {"count": 6, "mean": {"r²SCAN": 1.4, "PBEsol": 1.05}, "r²SCAN's_range": [0.72, 2.05], "r²SCAN's_standard_error": 0.2, "methods'_agreement_beyond_0.05_eV": {"on_each_member's_sign": {"agree": 6, "disagree": 0}, "on_each_pair's_order": {"agree": 14, "disagree": 0, "too_close_to_tell": 1}}}}, "voids": [{"cell": 1, "doubts": ["Some of these results are doubtful; see the notes after them."], "solution_energy_eV": {"r²SCAN": -0.39, "PBEsol": -0.88, "RPBE": -0.42}, "barrier_eV": {"r²SCAN": 1.11, "PBEsol": 1.26, "RPBE": 1.21}, "top_over_the_element_eV": {"r²SCAN": 0.72, "PBEsol": 0.38, "RPBE": 0.79}, "end_over_start_eV": {"r²SCAN": -0.47, "PBEsol": -0.29, "RPBE": -0.31}, "log10_of_the_hop's_rate_per_s": {"100 °C": {"r²SCAN": -2.1, "PBEsol": -4.2, "RPBE": -3.4, "spread": 2.1}, "400 °C": {"r²SCAN": 4.8, "PBEsol": 3.7, "RPBE": 4.1, "spread": 1.1}}, "host_settled_by_eV": {"r²SCAN": 0.78}, "in_r²SCAN": {"start's_distance_from_the_void_Å": 0.6, "at_the_start": {"neighbours": {"C": {"count": 2, "shortest_Å": 2.03, "mean_Å": 2.09}, "Ta": {"count": 8, "shortest_Å": 2.74, "mean_Å": 2.9}}, "charge_e": 1.18, "volume_Å³": 10.5, "moment_μB": 0.0, "atoms_near": "C -0.29 -1.45 1.39; C 0.99 1.47 1.21; Ta 2.68 0.54 0.01; Ta -1.58 0.52 -2.18; Ta 1.28 -0.31 2.43; Ta -2.53 -0.74 0.85; C 1.74 1.62 -1.54; C 2.38 -1.37 -1.05; Ta 0.35 2.92 -0.25; Ta -0.88 -2.83 -0.18; Ta 1.45 -0.27 -2.59; C -1.10 2.55 -1.80; Ta -0.53 2.06 2.56; C -3.39 0.38 -0.70"}, "host_atoms_displaced_over_1_Å_at_the_start": {"C": 2}, "rise_in_the_cell's_pressure_on_insertion_GPa": 0.26, "estimated_change_at_a_relaxed_volume_eV": {"solution_energy": -0.01, "barrier": -0.02}, "at_the_top": {"neighbours": {"C": {"count": 3, "shortest_Å": 2.05, "mean_Å": 2.12}, "Ta": {"count": 9, "shortest_Å": 2.94, "mean_Å": 3.12}}, "charge_e": 1.9, "volume_Å³": 8.1, "moment_μB": 0.0, "atoms_near": "C -0.74 0.32 1.88; C 1.95 0.43 -0.64; C -0.33 -1.77 -1.28; Ta 1.75 -1.41 -1.90; Ta 1.22 1.56 -2.28; Ta 2.79 -0.79 0.89; Ta -1.05 -0.36 -2.82; Ta 0.32 -1.48 2.69; Ta -2.77 0.76 1.23; Ta -2.02 -2.47 -0.22; Ta 2.23 2.37 0.45; Ta 0.88 1.51 2.81; C -1.00 -2.80 1.47; Ta 0.68 -3.29 0.20; C -3.39 -1.04 0.47; Ta -1.88 2.40 -1.88"}, "moving_most_across_the_top": "Ta, 3.2 Å from the guest", "at_the_end": {"neighbours": {"C": {"count": 4, "shortest_Å": 2.0, "mean_Å": 2.07}, "Ta": {"count": 5, "shortest_Å": 2.76, "mean_Å": 2.97}}, "charge_e": 2.32, "volume_Å³": 5.3, "moment_μB": 0.0}, "jump_Å": 3.05, "neighbours_left_behind": 8, "other_atoms_that_moved_over_1_Å": ["Ta 3.8"], "band": [[0.0, 0.0], [0.9, 0.18], [1.3, 0.53], [1.5, 0.5], [1.7, 0.71], [1.9], [2.1, 1.29], [2.1, 1.0], [2.4, 0.74], [2.9, 0.29], [3.0, -0.38]], "other_bands'_tops_eV": ["2.40 (unfinished)", "3.24 (unfinished)", "1.72 (unfinished)"], "moved_with_spin": false, "rise_in_the_cell's_pressure_from_start_to_top_GPa": 0.31}, "notes_on_the_results": {"doubts": ["The host settled by 0.8 eV around this guest, so its cell is no longer quite the one that other guests met."]}}, {"cell": 1, "doubts": ["Some of these results are doubtful; see the notes after them."], "solution_energy_eV": {"r²SCAN": -0.48, "PBEsol": -0.71, "RPBE": -0.39}, "barrier_eV": {"r²SCAN": 2.28, "PBEsol": 2.13, "RPBE": 2.05}, "top_over_the_element_eV": {"r²SCAN": 1.8, "PBEsol": 1.42, "RPBE": 1.66}, "end_over_start_eV": {"r²SCAN": 1.85, "PBEsol": 1.86, "RPBE": 1.69}, "log10_of_the_hop's_rate_per_s": {"100 °C": {"r²SCAN": -17.9, "PBEsol": -15.9, "RPBE": -14.7, "spread": 3.2}, "400 °C": {"r²SCAN": -3.9, "PBEsol": -2.8, "RPBE": -2.2, "spread": 1.7}}, "host_settled_by_eV": {"r²SCAN": 0.95}, "in_r²SCAN": {"start's_distance_from_the_void_Å": 2.0, "at_the_start": {"neighbours": {"C": {"count": 4, "shortest_Å": 1.93, "mean_Å": 2.01}, "Ta": {"count": 5, "shortest_Å": 2.74, "mean_Å": 2.98}}, "charge_e": 2.27, "volume_Å³": 5.1, "moment_μB": 0.0, "atoms_near": "C 0.84 -0.63 1.62; C 1.54 0.49 -1.18; C -1.51 1.17 0.63; C -2.11 0.12 -0.14; Ta 2.49 -1.09 0.32; Ta -1.68 -0.84 -2.08; Ta 1.92 2.21 0.16; Ta -0.55 -0.16 3.15; Ta 1.38 -1.31 -2.59; C -1.66 -2.75 -0.91; C -1.29 1.22 -2.84; Ta -2.24 2.20 -1.20; Ta -0.93 2.95 1.37; Ta -2.72 -1.97 0.66; C 1.08 2.54 2.12; Ta 0.88 1.94 -2.80; C 2.25 -2.60 -1.07"}, "host_atoms_displaced_over_1_Å_at_the_start": {"C": 2, "Ta": 1}, "rise_in_the_cell's_pressure_on_insertion_GPa": 1.07, "estimated_change_at_a_relaxed_volume_eV": {"solution_energy": -0.04, "barrier": 0.02}, "at_the_top": {"neighbours": {"C": {"count": 3, "shortest_Å": 2.02, "mean_Å": 2.05}, "Ta": {"count": 8, "shortest_Å": 2.76, "mean_Å": 2.92}}, "charge_e": 2.04, "volume_Å³": 5.9, "moment_μB": 0.0, "atoms_near": "C -0.64 0.92 1.68; C -0.47 -1.59 -1.21; C 1.91 0.60 -0.51; Ta 0.17 -0.82 2.63; Ta -0.71 2.70 0.48; Ta 1.71 -1.29 -1.87; Ta 0.99 1.80 -2.01; Ta -1.17 -0.23 -2.64; Ta 0.41 -2.86 0.35; Ta 2.69 -0.58 1.05; C -1.00 -2.28 1.84; Ta -2.88 0.87 1.40; C 2.49 -2.44 -0.21; C 0.85 0.18 -3.44"}, "moving_most_across_the_top": "C, 7.8 Å from the guest", "at_the_end": {"neighbours": {"C": {"count": 3, "shortest_Å": 2.04, "mean_Å": 2.07}, "Ta": {"count": 8, "shortest_Å": 2.82, "mean_Å": 2.97}}, "charge_e": 2.0, "volume_Å³": 6.5, "moment_μB": 0.0}, "jump_Å": 2.75, "neighbours_left_behind": 6, "other_atoms_that_moved_over_1_Å": ["Ta 2.7", "C 1.5"], "band": [[0.0, 0.0], [1.0, 1.0], [1.3, 1.2], [1.5], [2.7, 2.11], [2.7, 2.26], [2.8, 1.97]], "band's_warnings": ["neb_end_point"], "other_bands'_tops_eV": ["0.69 (to no well)", "2.77 (unfinished)", "3.47 (unfinished)", "5.27 (unfinished)"], "proposed_paths_that_gave_no_band": 1, "moved_with_spin": false, "rise_in_the_cell's_pressure_from_start_to_top_GPa": -0.28}, "notes_on_the_results": {"doubts": ["The motion across the top is chiefly that of other atoms, so the barrier of the hopping atom's own step may differ.", "The host settled by 0.9 eV around this guest, so its cell is no longer quite the one that other guests met."]}}, {"cell": 2, "solution_energy_eV": {"r²SCAN": 0.26, "PBEsol": -0.19, "RPBE": 0.27}, "barrier_eV": {"r²SCAN": 1.8, "PBEsol": 1.81, "RPBE": 1.6}, "top_over_the_element_eV": {"r²SCAN": 2.05, "PBEsol": 1.62, "RPBE": 1.87}, "end_over_start_eV": {"r²SCAN": -0.95, "PBEsol": -0.83, "RPBE": -0.9}, "log10_of_the_hop's_rate_per_s": {"100 °C": {"r²SCAN": -11.4, "PBEsol": -11.6, "RPBE": -8.7, "spread": 2.9}, "400 °C": {"r²SCAN": -0.3, "PBEsol": -0.4, "RPBE": 1.2, "spread": 1.6}}, "in_r²SCAN": {"start's_distance_from_the_void_Å": 0.6, "at_the_start": {"neighbours": {"C": {"count": 4, "shortest_Å": 1.99, "mean_Å": 2.11}, "Ta": {"count": 9, "shortest_Å": 2.63, "mean_Å": 2.89}}, "charge_e": 2.21, "volume_Å³": 4.8, "moment_μB": 0.0, "atoms_near": "C 0.77 1.78 0.44; C -0.21 -1.90 -0.90; C -0.58 0.49 -2.01; C -0.53 -0.45 2.08; Ta -1.16 -2.15 0.99; Ta 1.22 -0.90 -2.28; C -2.67 -0.74 0.26; Ta 0.81 2.04 -1.71; Ta 0.62 1.38 2.40; Ta -2.03 -1.06 -1.70; Ta 2.82 0.51 0.28; Ta -2.28 0.91 1.79; Ta 1.34 -1.49 2.36; Ta 1.65 -2.70 -0.24; C 2.56 0.79 -1.81; C -2.54 2.27 0.03; Ta -0.77 3.42 0.40; Ta -2.08 2.07 -2.08"}, "host_atoms_displaced_over_1_Å_at_the_start": {}, "rise_in_the_cell's_pressure_on_insertion_GPa": 0.65, "estimated_change_at_a_relaxed_volume_eV": {"solution_energy": -0.01, "barrier": -0.07}, "at_the_top": {"neighbours": {"C": {"count": 2, "shortest_Å": 2.08, "mean_Å": 2.1}, "Ta": {"count": 8, "shortest_Å": 2.72, "mean_Å": 2.94}}, "charge_e": 1.41, "volume_Å³": 9.4, "moment_μB": 0.0}, "moving_most_across_the_top": "the guest", "at_the_end": {"neighbours": {"C": {"count": 4, "shortest_Å": 2.01, "mean_Å": 2.08}, "Ta": {"count": 9, "shortest_Å": 2.61, "mean_Å": 2.88}}, "charge_e": 2.26, "volume_Å³": 4.3, "moment_μB": 0.0}, "jump_Å": 3.84, "neighbours_left_behind": 9, "other_atoms_that_moved_over_1_Å": [], "band": [[0.0, 0.0], [0.1, 0.23], [0.2, 1.05], [0.8, 1.71], [1.4, 0.79], [2.1, -0.14], [3.0, -0.24], [3.3, 0.41], [3.4, 0.0], [3.7, -0.64], [3.8, -0.94]], "other_bands'_tops_eV": ["2.04 (unfinished)", "2.22 (unfinished)", "2.22 (unfinished)"], "proposed_paths_that_gave_no_band": 1, "moved_with_spin": false, "rise_in_the_cell's_pressure_from_start_to_top_GPa": 1.52}}, {"cell": 2, "solution_energy_eV": {"r²SCAN": -0.69, "PBEsol": -1.03, "RPBE": -0.63}, "barrier_eV": {"r²SCAN": 1.91, "PBEsol": 1.82, "RPBE": 1.8}, "top_over_the_element_eV": {"r²SCAN": 1.21, "PBEsol": 0.8, "RPBE": 1.17}, "end_over_start_eV": {"r²SCAN": 1.76, "PBEsol": 1.78, "RPBE": 1.67}, "log10_of_the_hop's_rate_per_s": {"100 °C": {"r²SCAN": -12.8, "PBEsol": -11.7, "RPBE": -11.4, "spread": 1.4}, "400 °C": {"r²SCAN": -1.1, "PBEsol": -0.5, "RPBE": -0.3, "spread": 0.8}}, "in_r²SCAN": {"start's_distance_from_the_void_Å": 2.5, "at_the_start": {"neighbours": {"C": {"count": 4, "shortest_Å": 2.01, "mean_Å": 2.08}, "Ta": {"count": 9, "shortest_Å": 2.61, "mean_Å": 2.88}}, "charge_e": 2.26, "volume_Å³": 4.3, "moment_μB": 0.0}, "host_atoms_displaced_over_1_Å_at_the_start": {}, "rise_in_the_cell's_pressure_on_insertion_GPa": 0.9, "estimated_change_at_a_relaxed_volume_eV": {"solution_energy": -0.01, "barrier": -0.01}, "at_the_top": {"neighbours": {"C": {"count": 3, "shortest_Å": 1.98, "mean_Å": 2.14}, "Ta": {"count": 7, "shortest_Å": 2.45, "mean_Å": 2.8}}, "charge_e": 1.99, "volume_Å³": 5.3, "moment_μB": 0.0}, "moving_most_across_the_top": "the guest", "at_the_end": {"neighbours": {"C": {"count": 4, "shortest_Å": 1.97, "mean_Å": 2.09}, "Ta": {"count": 7, "shortest_Å": 2.46, "mean_Å": 2.72}}, "charge_e": 2.06, "volume_Å³": 4.9, "moment_μB": 0.0}, "jump_Å": 2.28, "neighbours_left_behind": 8, "other_atoms_that_moved_over_1_Å": [], "band": [[0.0, 0.0], [0.3, 0.26], [0.8, 0.94], [1.4, 1.55], [1.8, 1.87], [2.2, 1.71], [2.3, 1.67]], "other_bands'_tops_eV": ["1.87", "3.15 (unfinished)", "3.30 (unfinished)"], "moved_with_spin": false, "rise_in_the_cell's_pressure_from_start_to_top_GPa": 0.38}}, {"cell": 3, "solution_energy_eV": {"PBEsol": -0.74}, "barrier_eV": {"RPBE": 1.37}, "top_over_the_element_eV": {"PBEsol": 0.78}, "end_over_start_eV": {"PBEsol": 0.8, "RPBE": 0.58}, "log10_of_the_hop's_rate_per_s": {"100 °C": {"r²SCAN": -5.5, "PBEsol": -7.7, "RPBE": -5.6, "spread": 2.2}, "400 °C": {"r²SCAN": 2.9, "PBEsol": 1.7, "RPBE": 2.9, "spread": 1.2}}, "in_r²SCAN": {"start's_distance_from_the_void_Å": 0.4, "at_the_start": {"neighbours": {"C": {"count": 3, "shortest_Å": 2.08, "mean_Å": 2.16}, "Ta": {"count": 8, "shortest_Å": 2.89, "mean_Å": 3.01}}, "charge_e": 1.72, "volume_Å³": 7.9, "moment_μB": 0.0}, "host_atoms_displaced_over_1_Å_at_the_start": {}, "rise_in_the_cell's_pressure_on_insertion_GPa": 0.35, "estimated_change_at_a_relaxed_volume_eV": {"solution_energy": 0.0, "barrier": -0.03}, "at_the_top": {"neighbours": {"C": {"count": 2, "shortest_Å": 1.93, "mean_Å": 1.94}, "Ta": {"count": 7, "shortest_Å": 2.49, "mean_Å": 2.89}}, "charge_e": 1.64, "volume_Å³": 7.3, "moment_μB": 0.0, "atoms_near": "C 0.98 -0.37 -1.63; C 1.62 -0.95 -0.49; Ta -0.33 1.64 1.84; C -1.22 -1.89 -1.10; C 0.38 2.47 -0.19; Ta -1.10 0.06 -2.33; Ta -2.55 -0.83 0.57; Ta 1.86 -1.20 1.62; C -2.82 0.83 -0.92; C 1.79 1.25 2.20; Ta 1.10 2.01 -2.19; C 1.00 0.32 3.02; C -1.43 -2.42 1.60; Ta 0.78 -2.96 -1.05; Ta -0.84 -0.99 2.97; C -2.25 0.71 2.42; Ta -1.61 2.85 -1.26"}, "moving_most_across_the_top": "the guest", "at_the_end": {"neighbours": {"C": {"count": 5, "shortest_Å": 2.05, "mean_Å": 2.21}, "Ta": {"count": 8, "shortest_Å": 2.67, "mean_Å": 2.97}}, "charge_e": 1.77, "volume_Å³": 7.2, "moment_μB": 0.0}, "jump_Å": 3.49, "neighbours_left_behind": 9, "other_atoms_that_moved_over_1_Å": [], "band": [[0.0, 0.0], [0.5, 0.43], [1.1, 1.15], [1.7, 1.38], [2.1, 1.41], [2.7, 1.39], [3.0], [3.3, 1.18], [3.5, 0.97], [3.6, 0.83], [3.5, 0.79]], "other_bands'_tops_eV": ["1.57", "1.41 (to no well)", "3.02 (unfinished)"], "moved_with_spin": false, "rise_in_the_cell's_pressure_from_start_to_top_GPa": 0.83}}, {"cell": 3, "solution_energy_eV": {"r²SCAN": -0.72, "PBEsol": -0.94, "RPBE": -0.58}, "barrier_eV": {"r²SCAN": 2.2, "PBEsol": 2.21, "RPBE": 2.09}, "top_over_the_element_eV": {"r²SCAN": 1.48, "PBEsol": 1.27, "RPBE": 1.5}, "end_over_start_eV": {"r²SCAN": 0.99, "PBEsol": 1.03, "RPBE": 0.99}, "log10_of_the_hop's_rate_per_s": {"100 °C": {"r²SCAN": -16.8, "PBEsol": -17.0, "RPBE": -15.3, "spread": 1.7}, "400 °C": {"r²SCAN": -3.3, "PBEsol": -3.4, "RPBE": -2.5, "spread": 0.9}}, "in_r²SCAN": {"start's_distance_from_the_void_Å": 0.5, "at_the_start": {"neighbours": {"C": {"count": 3, "shortest_Å": 2.05, "mean_Å": 2.08}, "Ta": {"count": 7, "shortest_Å": 2.65, "mean_Å": 2.86}}, "charge_e": 1.57, "volume_Å³": 7.5, "moment_μB": 0.0, "atoms_near": "C 1.72 -0.82 -0.77; C -1.34 -0.42 -1.54; C -1.03 -1.67 -0.80; C 1.37 1.26 1.57; C 1.67 0.01 -1.96; Ta 0.74 -2.54 0.16; Ta 0.13 2.67 0.52; Ta -0.48 0.70 2.67; Ta -2.51 1.20 -0.46; Ta -2.07 -1.48 1.45; Ta 0.45 1.70 -2.40; Ta 2.84 1.12 -0.47; C -1.79 2.21 1.41; C -1.19 2.85 -1.40; C 1.65 2.98 -0.92; C 2.26 -2.17 1.76"}, "host_atoms_displaced_over_1_Å_at_the_start": {}, "rise_in_the_cell's_pressure_on_insertion_GPa": 0.91, "estimated_change_at_a_relaxed_volume_eV": {"solution_energy": -0.02, "barrier": -0.05}, "at_the_top": {"neighbours": {"C": {"count": 4, "shortest_Å": 1.85, "mean_Å": 1.91}, "Ta": {"count": 6, "shortest_Å": 2.6, "mean_Å": 2.93}}, "charge_e": 2.32, "volume_Å³": 4.3, "moment_μB": 0.0, "atoms_near": "C -1.85 0.03 -0.04; C 1.73 0.59 -0.54; C 1.74 -0.30 0.71; C -1.38 -1.00 0.97; Ta 0.40 2.36 -1.00; Ta 0.57 -1.90 1.71; Ta -1.73 0.48 -2.08; C 0.25 -1.73 -2.19; Ta 2.33 -1.52 -1.17; C -0.21 -0.57 -2.96; Ta -0.47 -3.15 -0.63; Ta 2.69 1.70 1.05; Ta -2.71 1.73 1.03; Ta -0.01 3.00 1.90"}, "moving_most_across_the_top": "the guest", "at_the_end": {"neighbours": {"C": {"count": 6, "shortest_Å": 1.92, "mean_Å": 2.09}, "Ta": {"count": 6, "shortest_Å": 2.64, "mean_Å": 2.8}}, "charge_e": null, "moment_μB": 0.0}, "jump_Å": 2.42, "neighbours_left_behind": 5, "other_atoms_that_moved_over_1_Å": [], "band": [[0.0, 0.0], [0.1, 0.1], [0.8, 0.81], [1.6, 2.2], [2.3, 1.3], [2.4, 1.09], [2.4, 0.94]], "other_bands'_tops_eV": ["2.22", "2.22", "4.61 (unfinished)"], "moved_with_spin": false, "rise_in_the_cell's_pressure_from_start_to_top_GPa": 0.98}}], "run_times": ["a search for paths on the learned potential PET-MAD-S 1.6 (113 atoms): 5,733 s on 16 vCPUs (AMD EPYC).", "r²SCAN relaxations and elastic bands in our DFT code, for a guest in a void, 12 runs (113 atoms): 31 to 140 s each on one H200.", "searches for saddles and their ends with a learned potential, and not DFT, 6 runs (113 atoms): 64 to 119 s each on one shared H100.", "searches for lower electronic states, and single points in r²SCAN, PBEsol and RPBE, in our DFT code, 10 runs (112 to 113 atoms): 33 to 114 s each on one H200.", "r²SCAN relaxation of an element's crystal in our DFT code (1 atoms): 6 s on 8 vCPUs (AMD EPYC).", "PBEsol relaxation of an element's crystal in our DFT code (1 atoms): 5 s on 8 vCPUs (AMD EPYC).", "RPBE relaxation of an element's crystal in our DFT code (1 atoms): 6 s on 8 vCPUs (AMD EPYC).", "searches for lower electronic states, and single points in r²SCAN, PBEsol and RPBE, in our DFT code (112 atoms): 33 s on one H100."]}